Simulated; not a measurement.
{"step": "CN* → C* + N*", "face": "hexagonal MoSi₂(10-11)", "about": "Part of a network of reactions for the thermal atomic layer deposition of MoSi2 on itself. The slab was cut from the crystal at rev-vdW-DF2's lattice (a = 4.612, c = 6.600 Å), and is 6.8 Å thick, with its lowest 45% of atoms held and Si outermost. In rev-vdW-DF2 it had the lowest surface energy, by only 0.7%, of 24 endings of 6 low-index faces that aren't polar, each in its smallest cell, at chemical potentials midway between those of the film's equilibria with its two neighbouring solids. In rev-vdW-DF2's tests of this slab with Cl, CO and an adatom, a finer k-mesh than the energies' moved an energy of adsorption by up to 0.02 eV (1.5%), a wider cell (where the site was the same) by 0.02 eV (1.3%), and more held layers by 0.03 eV (2.0%), where the percentages are of those energies' mean size. The solid MoSi2 of a cycle's reactions is the usual form, against which this one's static energy is +0.028 eV an atom in rev-vdW-DF2. The film is taken to be this form of the crystal, though it may grow in another, or be amorphous.", "method": "Plane-wave PAW DFT in our DFT code. rev-vdW-DF2 made the structures and vibrations, from starts that learned potentials proposed, and r²SCAN+rVV10, optB88-vdW and RPBE are single points on those structures. optB88-vdW is close kin to rev-vdW-DF2, so their agreement shows little, and RPBE has no dispersion, so it binds large fragments too weakly. A star marks what is adsorbed. Each fragment is alone in its cell on a clean face, where a film that grows is crowded and rough. Energies are electronic, with no zero-point energy unless they say so. The slab is Mo18Si42, with its lowest 27 atoms held, in a cell of 1.07 nm² by 20 Å, with a dipole correction. Its k-mesh is 2×2 shifted for structures and 3×3 for energies, which are extrapolated from a Gaussian smearing of 0.2 eV. Each energy had a search for lower electronic states. rev-vdW-DF2's also tested for a magnet, and the other methods have spin only where it found one. Wavenumbers are with the slab held still, so by the reduced mass the stretch of a bond to one of its atoms is too low, by up to about half where that atom is much the lighter. Reactants and products are each at their lowest found, and apart, from runs that aren't among those timed here. Atoms count as bonded within 1.22 times the sum of their covalent radii plus 0.1 Å, and hollows of different stacking aren't told apart.", "search": "The learned potential PET-MAD began 18 scans and 40 guesses with the bonds half made, and refined the lowest, which it also tried at 24 other places. Another learned potential climbed from 32 copies of the lowest tops. DFT tried 3 of the lowest paths, and a lower one may exist. Moves between sites and conformers are taken to be faster than the step. One calculator jumped between all these structures, which is the likely cause of any warning on its trajectory's energy.", "known_errors": ["Against 15 barriers of small molecules on Ru, Rh, Ir and NiAl, derived from measurements (three are those of functionals that match molecular beams, one of them RPBE), the mean absolute error was 0.41 eV (46% of the mean size) in rev-vdW-DF2, 0.50 (55%) in r²SCAN+rVV10, 0.35 (39%) in optB88-vdW and 0.16 (18%) in RPBE. On average rev-vdW-DF2 put the 7 from the gas 0.56 eV (77%) too low, the 5 splittings on the surface 0.29 eV (31%) too low and the 3 recombinations 0.28 eV (22%) too high. In rev-vdW-DF2, 29 differences between them of over 0.2 eV (0.87 on average) were 58% off, and 86% had the right sign. So rev-vdW-DF2 missed our pass mark (0.2 eV and 25%, with differences under 50% off and 85% right in sign). RPBE met it. Trends between faces are barely tested. No measured case had a halogen, a precursor or a large ligand, or was on Mo or a silicide.", "A random 162 steps were searched again on PET-MAD alone, about three times as hard and from another seed. In rev-vdW-DF2 its top was over 0.1 eV lower (about 14% of a typical barrier) in 24, and that much higher in 11. Only 10 of the lower ones were converged saddles that lead to the products, and those were at most 0.5 eV lower.", "As a test of the program alone, VASP made r²SCAN+rVV10 single points on the same structures for 1099 steps of smaller fragments without spin. Its barriers differed from our DFT code's by a mean 0.004 eV (0.6% of their mean size), and by at most 0.03."], "outcome": "The top is a saddle that was converged on DFT's forces, with a negative curvature along its mode. DFT relaxations from its two sides gave the structures before and after it. Those could stop at 0.05 eV/Å, so either may be a shelf and no true minimum.", "top_above_the_reactants_eV": {"rev-vdW-DF2": 2.0, "r²SCAN+rVV10": 2.07, "optB88-vdW": 2.04, "RPBE": 2.05, "range": "0.07 eV, 3% of their mean size (0.07 eV without RPBE)"}, "reaction_energy_eV": {"rev-vdW-DF2": 0.01, "r²SCAN+rVV10": 0.04, "optB88-vdW": 0.02, "RPBE": 0.17, "range": "0.16 eV, of values near zero (0.03 eV without RPBE)", "signs": "too near zero to tell"}, "rates": {"about": "By transition-state theory, at kT/h over the highest in free energy of the top and the two sides, with no tunnelling, diffusion or count of equivalent paths. Where two fragments meet, a constant is per site, and is to be multiplied by both coverages. The adsorbate's atoms vibrate harmonically on a rigid slab, with imaginary modes and those under 50 cm⁻¹ raised to that, which understates the entropy of what is loosely bound.", "°C": [200, 300, 400], "forward": {"rev-vdW-DF2_zero_point_change_to_the_top_eV": -0.05, "rev-vdW-DF2_prefactor_over_the_top_at_300_°C_per_s": "3.3e+12", "log10_rate_constant_per_s": {"rev-vdW-DF2": [-8.2, -4.6, -2.0], "r²SCAN+rVV10": [-9.0, -5.2, -2.6], "optB88-vdW": [-8.6, -4.9, -2.3], "RPBE": [-8.8, -5.0, -2.4], "range": [0.8, 0.6, 0.6], "range_without_RPBE": [0.8, 0.6, 0.6]}}, "backward": {"rev-vdW-DF2_zero_point_change_to_the_top_eV": -0.03, "rev-vdW-DF2_prefactor_over_the_top_at_300_°C_per_s": "8.7e+12", "log10_rate_constant_per_s": {"rev-vdW-DF2": [-7.9, -4.3, -1.7], "r²SCAN+rVV10": [-8.4, -4.6, -2.0], "optB88-vdW": [-8.3, -4.5, -1.9], "RPBE": [-6.8, -3.3, -0.9], "range": [1.6, 1.3, 1.1], "range_without_RPBE": [0.5, 0.3, 0.3]}}}, "in_rev-vdW-DF2": {"apart": {"CN*": "C to 1 Mo and 1 Si; N to 1 Si", "C*": "C to 2 Mo and 3 Si", "N*": "N to 1 Mo and 2 Si"}, "along_the_path": {"before": {"eV_against_the_top_on_the_structures_mesh": -0.38, "parting_C1–N2_Å": 1.53, "bonded": "C to 2 Mo and 3 Si; N to 2 Si"}, "top": {"eV_against_the_top_on_the_structures_mesh": 0.0, "parting_C1–N2_Å": 2.0, "bonded": "C to 2 Mo and 3 Si; N to 2 Si"}, "after": {"eV_against_the_top_on_the_structures_mesh": -1.25, "parting_C1–N2_Å": 2.67, "bonded": "C to 2 Mo and 3 Si; N to 3 Si"}}, "at_the_top": {"bonds_to_the_slab_Å": {"C1–Si(s)": [1.82, 1.91, 2.02], "C1–Mo(s)": [2.25, 2.32], "N2–Si(s)": [1.73, 1.77]}, "bader_charge_e": -3.61, "bader_charges_e": {"C1": -1.98, "N2": -1.63}, "work_function_eV": {"clean": 5.07, "with_it": 5.08}, "d_band_centre_of_the_bonded_atoms_when_clean_eV": -0.2, "largest_move_of_a_slab_atom_Å": 0.5, "wavenumbers_cm-1": "217i 345 413 560 632 762", "structure_Å": "C1 0.00 0.00 -0.35; N2 -1.02 -0.57 1.27; Mo(s) -0.74 -0.74 -2.34; Mo(s) 2.12 -0.27 -1.24; Si(s) 0.36 1.61 -1.13; Si(s) -1.95 0.30 0.10; Si(s) -0.27 -1.80 0.23"}}, "notes_on_the_results": {"doubts": ["CN* moves an atom of the slab by 0.99 Å, so it doesn't simply lie on the face as that was cut."]}, "run_times": ["a search for a fragment's poses with the learned potential PET-MAD (62 atoms): 86 s on 16 vCPUs (Intel Xeon).", "a search for a step's saddles with the learned potential PET-MAD (62 atoms): 636 s on 16 vCPUs (Intel Xeon).", "rev-vdW-DF2 search for a saddle and its ends in our DFT code, with the learned potential PET-MAD choosing the steps (62 atoms): 502 s on 16 vCPUs (AMD EPYC).", "rev-vdW-DF2 relaxation of a slab in our DFT code (60 atoms): 35 s on 16 vCPUs (Intel Xeon).", "rev-vdW-DF2 single point on a slab in our DFT code, with a search for lower electronic states, 3 runs (60 to 62 atoms): 14 to 346 s each on 16 vCPUs (AMD EPYC, Intel Xeon).", "r²SCAN+rVV10 single point on a slab in our DFT code, with a search for lower electronic states, 2 runs (60 to 62 atoms): 54 to 70 s each on 16 vCPUs (AMD EPYC).", "optB88-vdW single point on a slab in our DFT code, with a search for lower electronic states, 2 runs (60 to 62 atoms): 32 to 62 s each on 16 vCPUs (Intel Xeon).", "RPBE single point on a slab in our DFT code, with a search for lower electronic states, 2 runs (60 to 62 atoms): 12 to 54 s each on 16 vCPUs (AMD EPYC, Intel Xeon).", "searches for saddles and their ends with a learned potential, and not DFT (62 atoms): 21 s on one shared H100.", "rev-vdW-DF2 force constants of an adsorbate by finite differences in our DFT code (62 atoms): 123 s on 16 vCPUs (AMD EPYC)."]}